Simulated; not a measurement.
{"formula": "Bi3Cu2Sb3O14", "space_group": "C2/m", "property": "electric field gradients and quadrupole couplings", "method": {"name": "r²SCAN+U (U = 3 eV on Cu)", "program": "dft", "known_error": "In our tests on 74 crystals, none a known magnet or with a U, 83 quadrupole couplings lay typically 10% from the measured ones, but small ones can be far off, and in four salts with nearly degenerate d orbitals Fe's Mössbauer splittings were mostly 1.6 to 3 times too large."}, "notes": ["The gradients are for atoms at rest. Vzz is the tensor's principal value of largest size. A coupling is the size of eQVzz/h, for the isotope's tabulated quadrupole moment Q (Stone, IAEA, INDC(NDS)-0833, 2021, and for Bi arXiv:2503.19488). A site's number counts its element's sites in the structure's order. The gradients are calculated with harder PAW data than usual, which can change the gradients at elements other than Bi by about a tenth.", "Spin–orbit coupling is left out, which can move the gradients at and beside Bi and Sb. In our tests it moved some heavy elements' by next to nothing, and Bi's in Bi₂Se₃ by over half.", "The gradients are those of the magnetic state, whose order, uneven filling of the orbitals or slight distortion can give a site a gradient or an asymmetry that the structure's symmetry forbids. Where it makes a site's atoms differ, the largest is given. An NQR line leaves out the hyperfine field of that order, which would split it.", "The remaining notes are on the crystal's structure and ground state.", "In our tests on ten oxides and oxychlorides of divalent Cu, the gap in r²SCAN with a U missed measured ones by 0.4 eV on average, and was from 1.0 too narrow to 0.4 too wide.", "r²SCAN+U can choose the wrong magnetic order, or give one to a crystal that really has none.", "Where Cu is beyond divalent, the gap and the moments can be false: r²SCAN with a U gave both to LaCuO₃, whose films are paramagnetic metals (Wang et al., arXiv:2504.07369, 2025).", "With a U, an order of the d orbitals can distort a crystal far more than it really does."], "caution": "Some of these results are doubtful; see the notes after them.", "structure": {"cell": {"a": 12.485, "b": 7.504, "c": 7.159, "beta": 123.51}, "sites": [["Bi", "2a", 0, 0, 0], ["Bi", "4f", 0.25, 0.25, 0.5], ["Cu", "2b", 0, 0.5, 0], ["Cu", "2c", 0, 0, 0.5], ["Sb", "2d", 0, 0.5, 0.5], ["Sb", "4e", 0.25, 0.25, 0], ["O", "4i", 0.1099, 0, 0.3969], ["O", "4i", 0.1815, 0, 0.9089], ["O", "4i", 0.4189, 0, 0.6704], ["O", "8j", 0.1232, 0.307, 0.6779], ["O", "8j", 0.1281, 0.2758, 0.0858]], "relaxed_in": "r²SCAN+U (U = 3 eV on Cu)", "starting_structure": "a calculated one from the Materials Project"}, "values": {"sites": {"Bi1": {"Vzz_1e21_V_per_m2": 18.8, "asymmetry": 0.95, "Vzz_axis": "at 81° to its shortest bond (to O)", "isotope": "209Bi", "quadrupole_coupling_size_MHz": 191, "highest_NQR_line_MHz": 29.5}, "Bi2": {"Vzz_1e21_V_per_m2": -18.0, "asymmetry": 0.98, "isotope": "209Bi", "quadrupole_coupling_size_MHz": 183, "highest_NQR_line_MHz": 28.0}, "Cu1": {"Vzz_1e21_V_per_m2": 26.2, "asymmetry": 0.17, "isotope": "63Cu", "quadrupole_coupling_size_MHz": 139, "highest_NQR_line_MHz": 69.9}, "Cu2": {"Vzz_1e21_V_per_m2": 12.9, "asymmetry": 0.39, "isotope": "63Cu", "quadrupole_coupling_size_MHz": 68.6, "highest_NQR_line_MHz": 35.2}, "Sb1": {"Vzz_1e21_V_per_m2": -8.93, "asymmetry": 0.01, "isotope": "121Sb", "quadrupole_coupling_size_MHz": 117, "highest_NQR_line_MHz": 35.2}, "Sb2": {"Vzz_1e21_V_per_m2": -16.8, "asymmetry": 0.07, "isotope": "121Sb", "quadrupole_coupling_size_MHz": 220, "highest_NQR_line_MHz": 66.1}, "O1": {"Vzz_1e21_V_per_m2": 4.38, "asymmetry": 0.05, "isotope": "17O", "quadrupole_coupling_size_MHz": 2.71, "highest_NQR_line_MHz": 0.812}, "O2": {"Vzz_1e21_V_per_m2": 8.44, "asymmetry": 0.78, "isotope": "17O", "quadrupole_coupling_size_MHz": 5.22, "highest_NQR_line_MHz": 1.43}, "O3": {"Vzz_1e21_V_per_m2": 6.96, "asymmetry": 0.81, "isotope": "17O", "quadrupole_coupling_size_MHz": 4.31, "highest_NQR_line_MHz": 1.18}, "O4": {"Vzz_1e21_V_per_m2": 8.7, "asymmetry": 0.69, "isotope": "17O", "quadrupole_coupling_size_MHz": 5.38, "highest_NQR_line_MHz": 1.5}, "O5": {"Vzz_1e21_V_per_m2": 7.31, "asymmetry": 0.3, "isotope": "17O", "quadrupole_coupling_size_MHz": 4.53, "highest_NQR_line_MHz": 1.33}}}, "ground_state": {"method": "r²SCAN+U", "program": "dft", "energy_above_hull_meV_per_atom": 45, "magnetic_order": "antiferromagnetic"}, "notes_on_the_results": {"notes": ["By Löwdin's projections, Bi1's p orbital along the axis of Vzz holds 0.49 electrons, and the two across it 0.52 each on average; Bi2's p orbital along the axis of Vzz holds 0.53 electrons, and the two across it 0.50 each on average. These counts move charge from anions to cations, so they compare only between sites with like neighbours, and to about 0.03 electron. In our tests an imbalance of under 0.2 electron followed the gradient poorly.", "Where the asymmetry is near 1, Vzz's sign and axis say little.", "The remaining notes are on the crystal's structure and ground state.", "The crystal's relaxation began in space group R-3m with 22 atoms in the primitive cell, and didn't keep that symmetry.", "The electrons with a U may settle in several states, and this is the lowest that a search found in this cell."]}, "run_times": {"this_property": ["r²SCAN+U single point with electric field gradients (44 atoms, 72 k-points, spin-polarised, 800 eV cutoff): 5.3 min on 16 vCPUs (AMD EPYC).", "r²SCAN+U single point (44 atoms, 72 k-points, spin-polarised): 91 s on 16 vCPUs (AMD EPYC).", "Together these used 1.8 vCPU-hours."]}}